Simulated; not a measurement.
{"property": "capture of carriers at a defect's level", "host": "Hf₀.₅Zr₀.₅O₂ in hafnia's polar orthorhombic form, with Hf and Zr in alternate (001) planes", "formula": "HfZrO4", "space_group": "Pc", "defect": "Sc on a site of Hf next to an interstitial H", "symbol": "Sc_Hf–H_i", "level": "(+1/0)", "series": ["Capture at the levels of Sc_Hf–H_i in Hf₀.₅Zr₀.₅O₂ in hafnia's polar orthorhombic form, with Hf and Zr in alternate (001) planes", "Capture at the (+1/0) level of Sc_Hf in Hf₀.₅Zr₀.₅O₂ in hafnia's polar orthorhombic form, with Hf and Zr in alternate (001) planes, alone and with a neighbouring defect", "Capture at the (+1/0) level of H_i in Hf₀.₅Zr₀.₅O₂ in hafnia's polar orthorhombic form, with Hf and Zr in alternate (001) planes, alone and with a neighbouring defect"], "method": "Every value is calculated by DFT, and not measured, in our plane-wave PAW DFT code. Each is under its method's name: the screened hybrid HSE06; DD-r²SCAN, which is r²SCAN with a share of 1/ε∞ = 0.205 of unscreened exact exchange; the middle-range hybrid HISS; or plain r²SCAN, whose gap is too narrow. The cell has 144 sites, on r²SCAN's lattice, with one mean-value k-point and smooth cutoffs centred on 510 eV (HSE06 and HISS) and 540 eV (DD-r²SCAN and r²SCAN). Each charge's start came from a search of many sites, shapes and spins in r²SCAN and HSE06, on an earlier build. HSE06 relaxed those starts. To find two states that a downhill path joins, one charge's structure is then given the other charge and relaxed. Each method relaxed both states at those spins, and followed each along the line through the minima, with closed shells kept unpolarised. Lower electronic states were searched for at both minima's structures, and not at the other points. The points take a looser SCF tolerance than the default, which moved a test's energy by under 0.2 meV. Where the carrier leaves its orbital on the defect, the difference of the two curves is extended as a straight line. Levels have Kumagai and Oba's correction (Phys. Rev. B 89, 195205), and count from that method's own band edges. The ions beyond the cell are added, as a second vibration that a point charge displaces, to the relaxation energies, Huang–Rhys factors, light, barriers and cross-sections. Cross-sections follow Alkauskas, Yan and Van de Walle (Phys. Rev. B 90, 075202), on each method's anharmonic curves. All take HSE06's electron–phonon coupling with the bands within 26 meV of the edge, uncorrected for the cell's charge, and a point charge's Sommerfeld factor at HSE06's harmonic mean mass. That analysis is by our own code. There is no spin–orbit coupling, dispersion term, vibrational entropy or narrowing of the gap by vibrations.", "lab_check": {"result": "This kind missed most of the marks that were set before it was compared with measurements. Only its levels passed. The figures are HSE06's, mostly for Si, Ge and GaN, and no gate oxide or silicon nitride was checked.", "levels": "Passed in HSE06 and DD-r²SCAN, and missed in the other two. 55 of 57 were found, and missed by 0.13 eV on average (10% of the gap), and by up to 0.67. DD-r²SCAN's missed by 0.13, HISS's by 0.18 and r²SCAN's by 0.28. Differences within a host missed by 0.14 eV, which is 90% of their mean size, though those over 0.2 eV had the right sign in 93% of pairs. The only three in oxides (Ga₂O₃ and ZnO) were all about 0.4 eV too shallow (34 to 71% of their depth). HSE06's gaps of GaN and AlN are 8% too narrow, and the other hybrids' 5 to 16% too wide. Oxides' gaps may be further off.", "relaxation_energies": "Missed. 20 were too large by 0.17 eV on average (53% of the measured mean), as an offset and not a factor, and the other hybrids' were larger still. In GaN about 0.07 eV of that comes from how the measured ones are defined. Changes within a host were good to 28%, and those over 0.1 eV had the right sign in 96% of pairs. Ten phonon energies were 37% too low, largely as they leave out the ions beyond the cell.", "light": "Missed. All 16 energies were too low, by 0.45 eV on average (17%; DD-r²SCAN's missed by 12% and HISS's by 11%) and by up to 1.3 in ZnO, though changes over 0.2 eV within a host all had the right sign. Ten widths in GaN were within 11% on average, but their order was unreliable.", "cross_sections": "Missed badly. 30 of 44 got a value. The 16 that release under three times their relaxation energy were off by a median factor of 10, and by up to 10⁵. The other 14 were off by a median factor of about 6,000, and by up to 10¹⁰ or more, nearly all too low, as were all 7 at attractive centres.", "barriers": "Missed. The cross-sections' own had a value for only 11, which missed by 0.02 eV on average, or as much as their size. Of the 16 classical barriers on the curves, 8 were under 0.1 eV, and the rest were 0.12 to 2.3 eV. So a high barrier or a small cross-section here doesn't show that the real capture is slow."}, "known_error": "A random sample, of 69 levels of 25 defects, was repeated in HSE06 in a cell about twice as large, at one k-point. In gaps over 2 eV the levels moved by 0.3% of the gap on average, the relaxation energies by 1.5% of their mean and the barriers by 5% of theirs. In narrower gaps those were 1.3%, 7% and 27%, the last mostly in a few cases. Cross-sections typically moved under twofold, but at worst by over 10⁵ (in Ge). By the later, fuller set of those repeats, about one in nine distances between the minima, and one in seven Huang–Rhys factors, moved by 10% or more. Searching 26 crossings in all coordinates changed their barriers by about 20% of their mean, and lowered 5 by over 0.1 eV. In a small cell, VASP's HSE06 repeated 172 sums of the two relaxation energies to 0.3% of their mean in the wider gaps, and to 0.5% in the narrower. In one more it ended in another electronic state, and was 55% higher. A barrier that rests on an extended curve is rough. Searching 61 defects again, with three times the random moves, found a lower state at 7 of their 183 stable charges (4%).", "definitions": "Q is the mass-weighted distance along the straight line from the higher charge's minimum (x = 0) to the lower's (x = 1). A charge's relaxation energy is its energy at the other's structure above its own minimum. Its phonon energy is from the cell's curvature along Q about that minimum, and its Huang–Rhys factor counts the phonons in its relaxation. A barrier on the curves is the least classical energy at which the two states meet, with the carrier at its band's edge. Tunnelling or a crossing off the line can make a real activation energy far lower, and a repulsive centre's field adds to it. Marcus's is (released − λ)²/4λ, for the mean relaxation energy λ, where the two are within twofold. A capture is inverted if it releases more than the final charge's relaxation energy. Light's energies are vertical ones, between the level and that band's edge. They're given where they lie in the gap and both charges keep the carrier on the defect, and don't show that it glows. A width is at half height, for a Gaussian. It takes one vibration along the line for all those in the cell, and so is narrower than they would give wherever soft and stiff ones both take part. A cross-section is for direct capture by many phonons alone, into one final structure, and is the coefficient over √(3kT/m), with the density-of-states mass. It leaves out capture through excited or hydrogen-like states, other vibrations, Auger capture and light, so a real one can be far larger. The carrier is taken to be in its band, though many oxides trap holes by themselves. A host's atom between the sites, with an empty site beside it, has sometimes just swung aside by about 1 Å, with its bonds whole. A small v is a vacancy.", "notes_with_values_in_HSE06_unless_they_name_another_method": ["In this host HSE06 traps a hole with no defect, about 0.35 eV from its band's edge. So a defect binds one only by as much as its level is deeper than that.", "Some of these results are doubtful; see the notes after them."], "band_gap_eV": {"HSE06": 5.62, "DD-r²SCAN": 6.33, "HISS": 6.49, "r²SCAN": 4.47}, "level_above_valence_band_eV": {"HSE06": 0.5, "DD-r²SCAN": 0.9, "HISS": 1.03, "r²SCAN": -0.14}, "distance_between_the_minima_u½Å": {"HSE06": 2.69, "DD-r²SCAN": 2.75, "HISS": 2.82, "r²SCAN": 2.16}, "longest_move_of_an_atom_Å": {"HSE06": 0.18, "DD-r²SCAN": 0.18, "HISS": 0.19, "r²SCAN": 0.14}, "part_of_each_relaxation_energy_from_ions_beyond_the_cell_eV": 0.29, "states": [{"charge": 1, "net_spin_μB": 1, "structure_in_HSE06": "One H lies between the sites, with 1 O at 0.97 Å. One Sc lies on a 7-fold site of Hf, with 7 O at 2.06 to 2.27 Å and 1 H at 2.38 Å. Those two atoms are 2.38 Å apart.", "relaxation_is_a_rough_one_from_an_extended_curve_in": "HSE06, DD-r²SCAN and r²SCAN", "relaxation_energy_eV": {"HSE06": 1.04, "DD-r²SCAN": 1.19, "HISS": 1.35, "r²SCAN": 0.75}, "phonon_energy_meV": {"HSE06": 32, "DD-r²SCAN": 33, "HISS": 34, "r²SCAN": 25}, "Huang_Rhys_factor": {"HSE06": 27.0, "DD-r²SCAN": 31.0, "HISS": 35.0, "r²SCAN": 22.0}}, {"charge": 0, "net_spin_μB": 0, "structure_in_HSE06": "One H lies between the sites, with 1 O at 0.97 Å. One Sc lies on a 7-fold site of Hf, with 7 O at 2.09 to 2.29 Å and 1 H at 2.37 Å. Those two atoms are 2.37 Å apart.", "relaxation_energy_eV": {"HSE06": 1.29, "DD-r²SCAN": 1.35, "HISS": 1.44, "r²SCAN": 0.95}, "phonon_energy_meV": {"HSE06": 35, "DD-r²SCAN": 36, "HISS": 36, "r²SCAN": 35}, "Huang_Rhys_factor": {"HSE06": 32.0, "DD-r²SCAN": 33.0, "HISS": 35.0, "r²SCAN": 22.0}}], "electron_capture": {"reaction": "Sc_Hf–H_i(+1) + e⁻ → Sc_Hf–H_i(0)", "centre": "attractive", "energy_released_eV": {"HSE06": 5.12, "DD-r²SCAN": 5.43, "HISS": 5.47, "r²SCAN": 4.61}, "barrier_on_the_curves_eV": {"HSE06": "over 2.5", "DD-r²SCAN": "over 2.5", "HISS": "over 2.5", "r²SCAN": "over 2.5"}, "Marcus's_barrier_eV": {"HSE06": "over 2.5", "DD-r²SCAN": "over 2.5", "HISS": "over 2.5", "r²SCAN": "over 2.5"}, "emitted_light_eV": {"HSE06": 3.83, "DD-r²SCAN": 4.08, "HISS": 4.03, "r²SCAN": 3.66}, "its_width_at_0_K_eV": {"HSE06": 0.56, "DD-r²SCAN": 0.57, "HISS": 0.59, "r²SCAN": 0.54}, "doubts_on_the_cross_section": "In HSE06 the capture releases over three times its relaxation energy, where one vibration gives far too little, and other routes usually take over. An attractive centre often captures much faster through its hydrogen-like states.", "direct_multiphonon_cross_section_at_300_K_cm²": {"HSE06": "under 1e-24", "DD-r²SCAN": "under 1e-24", "HISS": "under 1e-24", "r²SCAN": "under 1e-24"}, "in_HSE06": {"coupling_eV_per_u½Å": 0.0063, "coupling_taken_at": "Sc_Hf–H_i(+1)", "Sommerfeld_factor_at_300_K": 9.2}}, "hole_capture": {"reaction": "Sc_Hf–H_i(0) + h⁺ → Sc_Hf–H_i(+1)", "centre": "neutral", "energy_released_eV": {"HSE06": 0.5, "DD-r²SCAN": 0.9, "HISS": 1.03, "r²SCAN": -0.14}, "barrier_rests_on_an_extended_curve_in": "DD-r²SCAN and r²SCAN", "barrier_on_the_curves_eV": {"HSE06": 0.09, "DD-r²SCAN": 0.02, "HISS": 0.02}, "Marcus's_barrier_eV": {"HSE06": 0.09, "DD-r²SCAN": 0.03, "HISS": 0.02, "r²SCAN": 0.29}, "absorbed_light_that_frees_the_carrier_eV": {"HSE06": 1.79, "DD-r²SCAN": 2.25, "HISS": 2.47, "r²SCAN": 0.81}, "direct_multiphonon_cross_section_at_300_K_cm²": {"HSE06": 1.3e-15, "DD-r²SCAN": 1.5e-14, "HISS": 1.3e-14, "r²SCAN": 3.1e-19}, "its_range_among_the_hybrids_in_decades": 1.1, "in_HSE06": {"coupling_eV_per_u½Å": 0.036, "coupling_taken_at": "Sc_Hf–H_i(+1)", "Sommerfeld_factor_at_300_K": 1.0, "coefficient_at_300_K_cm³_per_s": 9.8e-09, "cross_section_cm²": {"150 K": 7.3e-16, "450 K": 1.9e-15}, "its_activation_energy_near_300_K_eV": 0.03}}, "agreement_between_methods": {"the_level_lies": {"in the gap's lower half": "HSE06, DD-r²SCAN and HISS", "outside the gap": "r²SCAN"}, "the_lower_barrier_on_the_curves_is": {"the hole's": "HSE06, DD-r²SCAN, HISS and r²SCAN"}, "the_electron's_capture_is": {"inverted": "HSE06, DD-r²SCAN, HISS and r²SCAN"}, "the_hole's_capture_is": {"not inverted": "HSE06, DD-r²SCAN, HISS and r²SCAN"}, "range_of_λ_among_the_hybrids_as_percent_of_its_mean": 18}, "atoms_in_HSE06": {"orbital_that_takes_the_carrier": "By Löwdin's projections at x = 0.5 and one k-point, which can make like atoms differ, it has 63% on O8 (mostly p), 9% on O12 (mostly p) and 5% on O11 (mostly p), and 4% on the half of the atoms that is furthest from the defect.", "bonds_and_near_distances_that_change_most_Å_from_+1_to_0": ["Zr3–O8 2.274 → 2.120", "Zr2–O8 2.162 → 2.009", "Zr2–O13 2.129 → 2.262", "O8–Sc1 2.274 → 2.179", "Zr4–O12 2.246 → 2.157", "O7–Sc1 2.205 → 2.286"], "columns": "atom | place at x = 0, in Å from the defect's middle | move to x = 1, in Å | moments at x = 0 and 1, in μB | Bader charges likewise", "nearest_atoms": ["H1 | -0.06 1.18 -0.12 | 0.02 0.02 -0.02 | 0.00 0.00 | 0.57 0.57", "Sc1 | 0.06 -1.18 0.12 | 0.01 0.04 0.10 | 0.00 0.00 | 2.17 2.18", "O1 | -0.81 0.71 -0.50 | 0.01 0.01 0.01 | 0.00 0.00 | -1.32 -1.32", "O2 | 1.12 -2.43 -1.14 | -0.01 0.02 0.02 | 0.00 0.00 | -1.38 -1.39", "O3 | -1.34 -1.98 1.45 | -0.04 -0.03 0.00 | 0.02 0.00 | -1.37 -1.38", "O4 | 1.03 2.68 -1.11 | -0.01 0.00 0.00 | 0.00 0.00 | -1.40 -1.40", "O5 | 1.28 -2.34 1.44 | -0.01 -0.04 0.01 | 0.00 0.00 | -1.38 -1.38", "O6 | 1.72 0.03 -0.56 | 0.03 0.01 0.00 | 0.02 0.00 | -1.37 -1.38", "O7 | -1.57 -2.00 -1.13 | 0.00 0.00 0.01 | 0.00 0.00 | -1.38 -1.38", "O8 | 0.55 0.07 1.95 | -0.01 -0.06 0.06 | 0.77 0.00 | -0.86 -1.36", "Zr1 | -0.30 1.75 -2.48 | -0.01 0.01 -0.01 | 0.00 0.00 | 2.73 2.72", "O9 | 1.21 2.65 1.42 | 0.06 0.05 -0.01 | 0.03 0.00 | -1.38 -1.39", "O10 | -1.58 3.03 -1.11 | -0.01 0.01 -0.01 | 0.00 0.00 | -1.39 -1.39", "Hf1 | -2.69 1.75 0.18 | 0.01 0.00 0.01 | 0.00 0.00 | 2.78 2.78", "O11 | -2.05 0.72 1.98 | -0.06 0.00 0.00 | 0.04 0.00 | -1.35 -1.36", "Zr2 | -0.40 1.84 2.75 | 0.07 -0.16 -0.04 | 0.00 0.00 | 2.73 2.73", "Zr3 | 2.37 -1.05 2.73 | -0.08 0.08 -0.04 | 0.00 0.00 | 2.74 2.74", "O12 | 3.09 0.68 1.95 | 0.10 0.03 0.01 | 0.07 0.00 | -1.33 -1.37", "O13 | -1.60 3.10 3.98 | 0.01 -0.02 -0.01 | 0.00 0.00 | -1.38 -1.39", "Zr4 | 4.93 1.71 2.70 | 0.01 0.00 -0.01 | 0.00 0.00 | 2.74 2.74"]}, "curves_in_HSE06": {"columns": "x | Q in u½Å | the cell's energy in eV above its own minimum, of Sc_Hf–H_i(+1) | of Sc_Hf–H_i(0). Brackets mark a point that the curve leaves out, as one charge's electrons are changing their state there or before it, and a dash one that wasn't obtained.", "points": ["-1.71 | -4.60 | 2.602 | 6.624", "-1.25 | -3.38 | 1.401 | 4.698", "-0.82 | -2.22 | 0.602 | 3.148", "-0.41 | -1.09 | 0.145 | 1.919", "0.00 | 0.00 | 0.000 | 0.999", "0.25 | 0.67 | 0.053 | 0.573", "0.50 | 1.35 | 0.207 | 0.260", "0.75 | 2.02 | 0.441 | 0.066", "1.00 | 2.69 | (0.608) | 0.000", "1.37 | 3.68 | (0.747) | 0.150", "1.73 | 4.65 | (1.185) | 0.614", "2.08 | 5.61 | (1.959) | 1.416", "2.44 | 6.58 | (3.131) | 2.619"]}, "host_crystal": {"primitive_cell_Å": ["0.0000 5.0511 0.0000", "-0.0077 0.0000 5.0781", "5.2654 0.0000 -0.0080"], "supercell_matrix": [[-2, 1, -1], [1, -2, -1], [-1, -2, 1]], "nearest_image_Å": 12.5, "means_over_directions_in_r²SCAN": {"optical_permittivity": 4.88, "static_permittivity": 23.6, "mean_longitudinal_optical_phonon_meV": 83}, "masses_of_one_band_and_valley_in_HSE06": {"electron": {"density_of_states": 1.8, "harmonic_mean": 1.8}, "hole": {"density_of_states": 2.5, "harmonic_mean": 1.7}}}, "notes_on_the_results": {"notes_with_values_in_HSE06_unless_they_name_another_method": ["This Sc_Hf–H_i(+1) lies 0.05 eV above the lowest that was found at that charge. The level between the two charges' lowest states is at 0.55 eV from the valence band's edge.", "When the lowest Sc_Hf–H_i(+1) was given an electron, it relaxed to a state 0.07 eV above the lowest Sc_Hf–H_i(0).", "In r²SCAN the level lies outside the gap, so one of the two charges would give up its carrier to a band.", "With no defect, this host traps two holes in HSE06 as an O–O bond, and this level is little deeper than that, if at all. "]}, "run_times": ["HSE06 relaxation and search for lower electronic states in our DFT code, 4 runs (145 atoms): 30 to 59 s each on one H100.", "HSE06 in our DFT code: both charges' relaxations, the points of both curves, and the searches for lower electronic states (145 atoms): 343 s on one H100.", "HSE06 relaxation of the perfect supercell, and band edges in the primitive cell, in our DFT code (144 atoms): 24 s on one H200.", "HSE06 electron–phonon couplings with the band edges in our DFT code (145 atoms): 112 s on one H100.", "DD-r²SCAN in our DFT code: both charges' relaxations, the points of both curves, and the searches for lower electronic states (145 atoms): 337 s on one H100.", "DD-r²SCAN relaxation of the perfect supercell, and band edges in the primitive cell, in our DFT code (144 atoms): 24 s on one H200.", "HISS in our DFT code: both charges' relaxations, the points of both curves, and the searches for lower electronic states (145 atoms): 326 s on one H100.", "HISS relaxation of the perfect supercell, and band edges in the primitive cell, in our DFT code (144 atoms): 34 s on one H200.", "r²SCAN in our DFT code: both charges' relaxations, the points of both curves, and the searches for lower electronic states (145 atoms): 1,151 s on 32 vCPUs (AMD EPYC 9755).", "r²SCAN relaxation of the perfect supercell, and band edges in the primitive cell, in our DFT code (144 atoms): 17 s on 32 vCPUs (AMD EPYC)."]}